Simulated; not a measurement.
{"formula": "Sr2BiScO6", "space_group": "P2_1/c", "property": "point defect", "of": {"defect": "interstitial H"}, "method": {"name": "HSE06 supercell at one k-point, with the atoms held where r²SCAN left them after a search in PBEsol, and corrected for its size", "program": "VASP 6.6.1, with our DFT code for the band gap and the permittivities, and pydefect 0.10.1 for the correction", "known_error": "This sort of defect wasn't checked systematically, but donors' levels deeper than 0.1 eV were 0.3 eV from measured ones on average, and anion vacancies' 0.5 eV."}, "notes": ["Charges from +1 to −1 were calculated, in a supercell of 80 atoms whose images lie 11.6 Å apart. There, at one mean-value k-point, away from Γ, VASP relaxed eleven defect structures with PBEsol, and then, with r²SCAN, the best at each charge that the defect held. A relaxation stops, often at its first step in the second functional, once it is predicted to gain under 4 meV more in the first or 8 meV in the second, and that gain is counted. One that runs out of steps may have up to 50 meV left. The size correction (after Kumagai and Oba) uses a static permittivity of 19 to 22 by axis.", "Only its likeliest places were calculated, so a lower one may have been missed. Only the nearest neighbours are listed, so longer bonds may be left out.", "In such a compound of Bi, HSE06's gap may be too wide as well as too narrow, and the levels' depths err with it.", "The remaining notes are on the crystal's structure and ground state.", "The gap in r²SCAN is typically 20 to 30% too narrow, by our tests."], "caution": "Some of these results are doubtful; see the notes after them.", "values": {"host_band_gap_eV": 3.71, "stable_charges": null, "transition_levels": [{"charges": "+1/-1", "above_valence_band_eV": null, "below_conduction_band_eV": null}]}, "structure": {"cell": {"a": 5.784, "b": 5.827, "c": 10.031, "beta": 125.2}, "sites": [["Sr", "4e", 0.2572, 0.0334, 0.7501], ["Bi", "2a", 0, 0, 0], ["Sc", "2d", 0.5, 0, 0.5], ["O", "4e", 0.1758, 0.0187, 0.2499], ["O", "4e", 0.2512, 0.7135, 0.0391], ["O", "4e", 0.3257, 0.2134, 0.0391]], "relaxed_in": "r²SCAN", "starting_structure": "a calculated one from the Alexandria database"}, "ground_state": {"method": "r²SCAN", "program": "our DFT code", "energy_above_hull_meV_per_atom": 0, "magnetic_order": "none"}, "notes_on_the_results": {"notes": ["VASP then ran HSE06 on two of the defect's structures and on the perfect cell, with the atoms held. Those are the states that were stable in r²SCAN or might become so, and the hybrid hasn't tested any other charge. The valence-band top is the perfect cell's highest level, moved by r²SCAN's step from its k-point to the true top, and the gap of 3.7 eV is HSE06's by our DFT code. These values leave out spin–orbit coupling, which widens the ground state's gap by 0.04 eV.", "As the Fermi level rises through the gap, the defect's charge seems to go from +1 to −1. (+1/−1) isn't settled: at a charge of 0, the search for a trapped electron found only one that has at most a quarter of its orbital on any one atom, and whose depth this method can't give. Such a carrier can still be a small polaron that one atom shares with its neighbours. By r²SCAN or r²SCAN+rVV10, with the self-interaction taken out, most that we examined had over two thirds of their orbital on seven atoms. Whatever that state's energy, the charges +1 and −1 cross 2.89 eV above the valence-band top and 0.81 eV below the conduction-band bottom, so the donor level is at least that deep. The charge of −1 may not be stable at all, since the state at a charge of 0 may lie lower.", "Counting from the valence-band top, the study from r²SCAN's energies, in the same gap, has (+1/−1) unsettled at 2.93 eV.", "At a charge of +1, it has 1 O at 0.99 Å. At a charge of −1, it has 1 O at 1.01 Å."]}, "run_times": {"this_property": ["Our DFT code, r²SCAN single point (20 atoms, 36 k-points): 10 s on 4 vCPUs (Intel Xeon).", "Our DFT code, HSE06 single point with band energies (20 atoms, 36 k-points, bands at 5 k-points): 91 s on 16 vCPUs (Intel Xeon).", "Our DFT code, r²SCAN single point with band energies (20 atoms, 64 k-points, bands at 4 k-points): 52 s on 4 vCPUs (Intel Xeon).", "Our DFT code, r²SCAN DFPT Γ-point phonons, permittivity and Born charges with their ground state (20 atoms, 60 k-points, 144-point k-mesh for the field's response in a reduced basis): 12 min on 16 vCPUs (Intel Xeon).", "pydefect, finite-size charge corrections, 18 runs: 2 to 3 s each on 4 vCPUs (AMD EPYC), summing to 43 s.", "Its runs, timed or not, include those on the perfect crystal, and the semilocal search for the defect's structures."]}}